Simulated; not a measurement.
{"formula": "Mo2FeB2", "space_group": "P4/mbm", "property": "surface energy and work function", "of": {"face": "(2 0 1)", "termination": "B, with Mo at 0.16 Å beneath it as cut"}, "method": {"name": "r²SCAN on a slab", "program": "dft", "known_error": "In our r²SCAN tests on four faces of Fe and Ni, work functions were 0.25 to 1.0 eV too low, and Fe's mean surface energy matched measurement; other magnets' are untested."}, "notes": ["The slab was started in the crystal's magnetic order, and no other was tried at the face.", "The surface stress is rough: in our test on one face of a metal, it went from 0.8 to 1.9 N/m with the mesh and the thickness.", "The moments are sizes, for each element's outermost atoms, however deep those lie. Each is within a sphere whose radius is about 0.4 of its atom's shortest bond, so a change in that bond at the face changes the value by that alone.", "The cut breaks 24.3 Mo–B (2.32 to 2.34 Å), 20.2 Mo–Mo (2.91 to 3.13 Å), 16.2 Mo–Fe (2.65 Å) and 8.1 Fe–B (2.34 Å) bonds per nm², for the two new faces together.", "The slab is bare and stoichiometric. A learned potential (PET-OMat) chose its cut and starting positions, from which r²SCAN relaxed it. A reconstruction may have been missed, and no other thickness was tried.", "The remaining notes are on the crystal's structure and ground state.", "r²SCAN can give a metal moments that are too large, or that the real one lacks, and can choose the wrong order."], "caution": "The crystal's structure or ground state is in some doubt; see the notes after the results.", "structure": {"cell": {"a": 5.797, "c": 3.13}, "sites": [["Mo", "4g", 0.1775, 0.6775, 0], ["Fe", "2b", 0, 0, 0.5], ["B", "4h", 0.3889, 0.8889, 0.5]], "relaxed_in": "r²SCAN", "starting_structure": "a calculated one from the Materials Project", "slab": {"atoms": 60, "thickness_A": 12.8, "surface_cell": {"a": 5.8, "b": 8.53, "gamma": 90.0}}}, "values": {"surface_energy_J_per_m2": 2.97, "work_function_eV": 4.77, "tensile_surface_stress_averaged_over_directions_N_per_m": 3.8, "outer_atoms_move_out_from_slab_middle_A": {"B": -0.07}, "moment_within_spheres_of_topmost_atoms_μB": {"Fe": 2.64}, "their_moment_within_spheres_in_the_crystal_μB": {"Fe": 2.55}}, "ground_state": {"method": "r²SCAN", "program": "dft", "energy_above_hull_meV_per_atom": 0, "magnetic_order": "antiferromagnetic"}, "notes_on_the_results": {"notes": ["The remaining notes are on the crystal's structure and ground state.", "Learned potentials relaxed some other structures of this formula and put them higher, and DFT didn't calculate them, so one may still be lower."]}, "run_times": {"this_property": ["The learned potential PET-OMat, first guess at the structure, which DFT may not use (20 atoms): 10 s on 4 vCPUs (Intel Xeon).", "The learned potential PET-OMat, screening and relaxations of candidate slabs, 4 runs: from 34 s (at most 96 atoms, 1 face) to 2.1 min (at most 140 atoms, 5 faces) on 16 vCPUs, summing to 5.9 min.", "r²SCAN relaxation in a fixed cell, 5 runs (spin-polarised, cell with vacuum): from 2.2 min (60 atoms, 30 k-points, 5 steps) to 5.2 min (80 atoms, 24 k-points, 6 steps) on 16 vCPUs (AMD EPYC), summing to 17 min.", "r²SCAN single point, 9 runs (spin-polarised): from 51 s (20 atoms, 1,008 k-points) to 4.2 min (60 atoms, 70 k-points, cell with vacuum) on 16 vCPUs (AMD EPYC), summing to 19 min.", "Together these used 11 vCPU-hours.", "These runs were for 5 cuts of its faces together."]}}